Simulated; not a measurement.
{"formula": "AgAl2", "space_group": "P3m1", "property": "relaxed structure and formation energy", "method": {"name": "r²SCAN", "program": "dft", "known_error": "On alloys and other crystals with few anions or none in our tests, it missed measured formation enthalpies by 0.05 eV per atom and volumes by 1.5% on average. Its competing phases and elements may have used any of our builds. Put on one zero, their energies agreed within 0.13 meV per atom in nine of ten, but about one magnetic run in fifty ended in another state."}, "notes": ["A learned potential took the relaxation's first steps, and DFT finished it. No distortion of lower symmetry was looked for, except any that an order of spins or orbitals brings, so the crystal may be unstable against one.", "The hull is built from a list of measured and predicted phases of these elements, in the same method. Most of those were relaxed by a learned potential and then loosely by DFT, which in a few left the potential's cell as it was.", "In our tests the cohesive energies of 22 transition metals missed by 0.4 eV per atom on average, and a compound carries its elements' errors in proportion.", "The states at the Fermi level are averaged over about 0.1 eV.", "A label such as Ag1 counts that element's sites, in the structure's order.", "The formation energy is relative to fcc Ag and fcc Al."], "caution": "Some of these results are doubtful; see the notes after them.", "structure": {"cell": {"a": 5.753, "c": 6.85}, "sites": [["Ag", "1a", 0, 0, 0], ["Ag", "3d", 0.1671, 0.8329, 0.3512], ["Al", "1b", "1/3", "2/3", 0.6817], ["Al", "1c", "2/3", "1/3", 0.3446], ["Al", "3d", 0.4992, 0.5008, 0.0151], ["Al", "3d", 0.8311, 0.1689, 0.6805]], "relaxed_in": "r²SCAN", "before_relaxation": {"source": "a calculated one from the Alexandria database", "space_group": "P3m1", "cell": {"a": 5.891, "c": 6.76}, "sites": [["Ag", "1a", 0, 0, 0], ["Ag", "3d", 0.1673, 0.8327, 0.3536], ["Al", "1b", "1/3", "2/3", 0.6819], ["Al", "1c", "2/3", "1/3", 0.3445], ["Al", "3d", 0.4981, 0.5019, 0.015], ["Al", "3d", 0.8298, 0.1702, 0.6822]]}}, "values": {"formation_energy_eV_per_atom": 0.007, "energy_above_hull_meV_per_atom": 35, "cohesive_energy_eV_per_atom": 3.34, "band_gap_eV": 0.0, "states_at_fermi_level_per_eV_per_atom": 0.29, "unenhanced_sommerfeld_coefficient_mJ_per_K2_per_mol_of_atoms": 0.69, "density_g_per_cm3": 5.47, "volume_Å3_per_atom": 16.36, "magnetic_order": "none", "dimensions_of_bonding": 3, "is_polar": true, "nearest_neighbours_Å": {"Ag–Al": 2.76, "Al–Al": 2.81}, "neighbours": {"Ag1": "9 Al (3 at 2.76 and 6 at 2.88 Å) and 3 Ag at 2.93 Å [cuboctahedron]", "Ag2": "7 Al (3 at 2.81, 2 at 2.83 and 2 at 2.88 Å) and 5 Ag (2 at 2.87, 2 at 2.88 and 1 at 2.93 Å) [cuboctahedron]", "Al1": "3 Ag at 2.81 Å and 9 Al (3 at 2.82 and 6 at 2.88 Å) [cuboctahedron]", "Al2": "6 Al (3 at 2.81 and 3 at 2.82 Å) and 6 Ag at 2.88 Å [cuboctahedron]", "Al3": "8 Al at 2.81 to 2.89 Å and 4 Ag (2 at 2.83 and 2 at 2.88 Å) [cuboctahedron]", "Al4": "3 Ag (1 at 2.76 and 2 at 2.81 Å) and 9 Al at 2.82 to 2.92 Å [cuboctahedron]"}, "lowest_mixture_of_other_formulas": [{"formula": "AgAl", "space_group": "Pmmn", "share_of_atoms": 0.667, "formation_energy_eV_per_atom": -0.043, "structure_is_from": "Alexandria"}, {"formula": "Al", "share_of_atoms": 0.333}], "energy_above_that_mixture_meV_per_atom": 35}, "notes_on_the_results": {"notes": ["Another structure of this formula, one from Alexandria in space group P-3m1, lies 32 meV per atom below the crystal. That structure has a formation energy of −0.025 eV per atom and 16.4 Å³ per atom, and is listed with 3 atoms in its primitive cell. On its own mesh of k-points, that structure's gap is zero in r²SCAN.", "No lower state came from starting with parallel spins."]}, "run_times": {"relaxation_and_ground_state": ["The learned potential PET-MAD, first guess at the structure, which DFT may not use (12 atoms): 12 s on 4 vCPUs (Intel Xeon).", "r²SCAN single point, 5 runs (12 atoms): from 20 s (180 k-points, light settings) to 32 s (180 k-points, spin-polarised, light settings) on 4 vCPUs (Intel Xeon), summing to 2.2 min.", "r²SCAN relaxation (12 atoms, 243 k-points, 5 steps): 8 s on 16 vCPUs (Intel Xeon).", "r²SCAN single point with band energies (12 atoms, 288 k-points, bands at 131 k-points): 22 s on 16 vCPUs (Intel Xeon).", "Together these used 18 vCPU-minutes."]}}